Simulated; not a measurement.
{"formula": "Pt2Zn11", "space_group": "I-43m", "property": "orbital make-up of the electronic states", "method": {"name": "r²SCAN, with Löwdin's projections of the states", "program": "our DFT code", "known_error": "In our tests on 61 crystals, our DFT code and VASP agreed within 0.05 eV on a centre and 1 point on a share nine times in ten, but another choice of orbitals often changes a share by 10 to 60% of itself, and typically moves a centre by 0.1 eV, or by 0.3 for an early metal's d and 0.7 for a metal's p."}, "notes": ["Our DFT code projects the states on free atoms' orbitals, made orthogonal by Löwdin's method, and our own script averages over energy, so counts and shares are approximate.", "A shell's centre is the mean energy of the middle 80% of its filled states, over all its element's atoms, and its marks are the means around their 10% and 90% points. Its count includes its share of the bonds, so a formally empty shell has one too.", "In our tests against measurement (in arXiv:1505.05245 and arXiv:2007.11150), r²SCAN put the d states of Zn and Cd 1.6 to 3.2 eV too high.", "Energies are from the Fermi level, and states are counted down to −12 eV, or −17 for Zn 3d. A shell may have gaps between its marks, so its centre is a mean and needn't be a level. Weight in a distant band can pull a mark far out, and the centre too.", "Densities of states are of both spins, and are converged to about 5%, except beside narrow peaks and in dips. Those at the Fermi level are averaged over about 0.1 eV, so beside a steep edge they take in its tail.", "These states are calculated without spin–orbit coupling, which would split Pt 5d."], "caution": "Some of these results are doubtful; see the notes after them.", "structure": {"cell": {"a": 9.03}, "sites": [["Pt", "8c", 0.1734, 0.1734, 0.1734], ["Zn", "8c", 0.3909, 0.3909, 0.3909], ["Zn", "12e", 0.3575, 0, 0], ["Zn", "24g", 0.1871, 0.1871, 0.4624]], "relaxed_in": "r²SCAN", "starting_structure": "a calculated one from the Alexandria database"}, "values": {"filled_shells": {"Pt 5d": {"electrons_per_atom": 9.4, "centre_eV": -4.35, "lower_mark_eV": -7.0, "upper_mark_eV": -2.7}, "Zn 3d": {"electrons_per_atom": 10.0, "centre_eV": -8.17, "lower_mark_eV": -8.9, "upper_mark_eV": -7.5}}, "states_at_the_fermi_level_per_eV_per_atom": 0.11, "mean_states_per_eV_per_atom_in_ranges_from_the_fermi_level": {"−1.5 to 0 eV": 0.21, "−0.3 to 0 eV": 0.084, "0 to 0.3 eV": 0.13, "0 to 1.5 eV": 0.25}, "shares_at_the_fermi_level_percent": {"Pt 5d": 7, "Zn 3d": 2, "the rest": 91}, "states_at_the_fermi_level_per_eV_per_atom_of_its_element": {"Pt 5d": 0.048, "Zn 3d": 0.003}}, "ground_state": {"method": "r²SCAN", "program": "our DFT code", "energy_above_hull_meV_per_atom": 0, "magnetic_order": "none"}, "notes_on_the_results": {"notes": ["Within 1.5 eV of the Fermi level the density of states, per eV and atom and averaged over about 0.1 eV, is highest (0.43) at −1.40 eV. It stays above half of that from −1.93 to −0.93 eV, which reaches beyond those 1.5 eV. Within 1.5 eV of the Fermi level it is lowest (0.083) at −0.10 eV.", "The rest of the states lies in shells that aren't named, such as most elements' outer s, or in no orbital, as between the atoms. At the Fermi level it is so large that the named shells are a poor description. Most metals' empty p shells aren't projected on, so their neighbours' counts and shares take in part of that weight."]}, "run_times": {"this_property": ["Our DFT code, r²SCAN single point with density of states (26 atoms, 6×6×6 k-mesh, 11×11×11 k-mesh for the density of states): 77 s on 16 vCPUs (Intel Xeon)."]}}